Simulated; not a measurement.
{"formula": "Sc4Sb3", "space_group": "C2/m", "property": "magnetic ground state among collinear orders", "method": {"name": "r²SCAN", "program": "dft", "known_error": "On metals with no moment on V to Ni or in an f shell in our tests, it told rightly whether a magnet has a net moment or is an antiferromagnet in 4 of 7, gave moments to 7 of 18 that have no magnetic order, and made weak magnets' moments several times too large. Its competing phases and elements may have used any of our builds. Put on one zero, their energies agreed within 0.13 meV per atom in nine of ten, but about one magnetic run in fifty ended in another state."}, "notes": ["The moments are spins alone, and a site's is that within a sphere whose radius is about 0.4 of its atom's shortest bond.", "A label such as Sc1 counts that element's sites, in the structure's order.", "The values with spin–orbit coupling rest on a further run, with no atom moved and the spins started along c. All the others leave it out.", "The polarisation is averaged over about 0.1 eV."], "caution": "Some of these results are doubtful; see the notes after them.", "structure": {"cell": {"a": 15.733, "b": 4.146, "c": 10.959, "beta": 101.72}, "sites": [["Sc", "2a", 0, 0, 0], ["Sc", "2c", 0, 0, 0.5], ["Sc", "4i", 0.2221, 0, 0.1574], ["Sc", "4i", 0.3451, 0, 0.5507], ["Sc", "4i", 0.4362, 0, 0.2741], ["Sb", "4i", 0.0687, 0, 0.2725], ["Sb", "4i", 0.1845, 0, 0.6539], ["Sb", "4i", 0.365, 0, 0.0141]], "relaxed_in": "r²SCAN", "starting_structure": "a calculated one from the Open Quantum Materials Database"}, "values": {"magnetic_order": "ferromagnetic", "kind_of_order_is_decided_in_this_method": false, "net_moment_μB_per_formula_unit": 1.47, "magnetisation_T": 0.098, "site_moments_μB": {"Sc1": 0.11, "Sc2": 0.39, "Sc3": 0.18, "Sc4": 0.31, "Sc5": 0.22, "Sb2": -0.04}, "spin_polarisation_at_fermi_level_percent": 19, "with_spin_orbit": {"sizes_of_spin_moments_μB": {"Sc": {"from": 0.1, "to": 0.39}}, "net_spin_moment_μB_per_formula_unit": 1.43}, "without_it_on_the_same_k_points": {"sizes_of_spin_moments_μB": {"Sc": {"from": 0.1, "to": 0.39}}, "net_spin_moment_μB_per_formula_unit": 1.43}, "list_of_orders": [{"order": "parallel spins", "energy_meV_per_magnetic_atom": 0}, {"order": "spins opposed in all of the Sc5–Sc5 pairs at 6.71 Å (0.3 μB on only 5/7 of the Sc)", "energy_meV_per_magnetic_atom": 2.4}, {"order": "no moments", "energy_meV_per_magnetic_atom": 11.1}]}, "ground_state": {"method": "r²SCAN", "program": "dft", "energy_above_hull_meV_per_atom": 11}, "notes_on_the_results": {"notes": ["By their coarse meshes of k-points, the list's energies can be several meV off.", "The magnetic order is undecided, since the lowest states are too close to rank with confidence. One of them has opposed spins and no net moment, and the values are for another. DFT often gives a metal weak moments that the real one lacks, so this one's may not be real.", "This is the lowest state found from eight collinear starts. The list's distances and energies, per magnetic atom, are from rougher runs with fewer k-points, on the structure relaxed from parallel spins. With the two compared states relaxed and with the full k-points, the best other state lies 2.0 meV per magnetic atom higher. The atoms that count as magnetic here are 5/8 of the Sc."]}}